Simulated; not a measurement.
{"formula": "MgZnW2N4", "space_group": "P-3m1", "property": "spin–orbit splittings at the band edges", "method": {"name": "r²SCAN with spin–orbit coupling", "program": "dft", "known_error": "In our tests on 11 semiconductors with no atom heavier than tellurium, r²SCAN's split-off energies were typically 5% under the measured ones (in Carrier and Wei, arXiv:cond-mat/0403409), while its gaps are usually too narrow, and its spin splittings have had only one test against measurement (Sakano et al., arXiv:1205.3005)."}, "notes": ["The bands, and so the gap, were made self-consistent with spin–orbit coupling, with no atom moved.", "The crystal has an inversion, which with time reversal keeps every level twofold, so no band's spins are split.", "Coordinates of k are in the reciprocal axes of the conventional cell."], "structure": {"cell": {"a": 2.907, "c": 10.664}, "sites": [["Mg", "1a", 0, 0, 0], ["Zn", "1b", 0, 0, 0.5], ["W", "2d", "1/3", "2/3", 0.2475], ["N", "2d", "1/3", "2/3", 0.6306], ["N", "2d", "1/3", "2/3", 0.874]], "relaxed_in": "r²SCAN", "starting_structure": "a calculated one from the Open Quantum Materials Database"}, "values": {"r²SCAN_gap_without_the_coupling_eV": 0.77, "r²SCAN_gap_with_the_coupling_eV": 0.76, "valence_top_at": "Γ", "conduction_bottom_at": "near k = (0.15, 0.15, 0)", "valence_spin_splitting_meV": 0, "valence_spin_splitting_coefficient_α_eV_Å": 0, "conduction_spin_splitting_meV": 0, "conduction_spin_splitting_coefficient_α_eV_Å": 0}, "ground_state": {"method": "r²SCAN", "program": "dft", "energy_above_hull_meV_per_atom": 17, "magnetic_order": "none"}, "notes_on_the_results": {"notes": ["Without the coupling, neither edge is a threefold level that lies clear of the other bands, so no split-off energy is given.", "The remaining notes are on the crystal's structure and ground state.", "At its size, the gap in r²SCAN is typically 20 to 40% too narrow, by our tests, and can be under half the real one."]}, "run_times": {"this_property": ["r²SCAN+SOC single point with band energies (8 atoms, 225 k-points, with a search for the band edges over many further k-points): 9 s on 16 vCPUs (AMD EPYC)."]}}